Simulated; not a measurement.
{"formula": "Cs2PdTeS", "space_group": "Imm2", "property": "Bader charges", "method": {"name": "r²SCAN+rVV10, with Bader's analysis of the density", "program": "our DFT code", "known_error": "In our tests on over 100 crystals, our DFT code's and VASP's mean charges of an element differed by 0.01 e in the median, and by about 0.3 e at most, in perchlorates, where our DFT code's match a calculation with all the electrons."}, "notes": ["A Bader charge is not an oxidation state: in a salt it's usually smaller, and in an alloy it also counts how the atoms share the space.", "Our own script averages the atoms' charges, and gives any maximum of the density on a bond between two like atoms of a non-metal or metalloid to those atoms.", "The values leave out spin–orbit coupling.", "The remaining notes are on the crystal's structure and ground state.", "Without spin–orbit coupling, a narrow gap in r²SCAN+rVV10 of a compound of Sb, Te, Hg or Tl can be too wide as well as too narrow."], "values": {"mean_charges_e": {"Cs": 0.75, "Pd": -0.01, "Te": -0.56, "S": -0.93}, "mean_basin_volumes_Å3": {"Cs": 36.8, "Pd": 23.4, "Te": 39.4, "S": 29.8}}, "structure": {"cell": {"a": 3.866, "b": 10.878, "c": 7.899}, "sites": [["Cs", "4d", 0, 0.1887, 0], ["Pd", "2a", 0, 0, 0.4509], ["Te", "2b", 0, 0.5, 0.1751], ["S", "2b", 0, 0.5, 0.7624]], "relaxed_in": "r²SCAN+rVV10", "starting_structure": "a calculated one from the Open Quantum Materials Database"}, "ground_state": {"method": "r²SCAN+rVV10", "program": "our DFT code", "energy_above_hull_meV_per_atom": 31, "magnetic_order": "none"}, "run_times": {"this_property": ["Our DFT code, r²SCAN+rVV10 single point with Bader charges (5 atoms, 288 k-points): 27 s on 4 vCPUs (Intel Xeon)."]}}